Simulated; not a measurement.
{"formula": "K5Mo4O14F", "space_group": "C2/c", "property": "orbital make-up of the electronic states", "method": {"name": "r²SCAN, with Löwdin's projections of the states", "program": "our DFT code", "known_error": "In our tests on 61 crystals, our DFT code and VASP agreed within 0.05 eV on a centre and 1 point on a share nine times in ten, but another choice of orbitals often changes a share by 10 to 60% of itself, and typically moves a centre by 0.1 eV, or by 0.3 for an early metal's d and 0.7 for a metal's p."}, "notes": ["Our DFT code projects the states on free atoms' orbitals, made orthogonal by Löwdin's method, and our own script averages over energy, so counts and shares are approximate.", "A shell's centre is the mean energy of the middle 80% of its filled states, over all its element's atoms, and its marks are the means around their 10% and 90% points. Its count includes its share of the bonds, so a formally empty shell has one too.", "What a shell has below the lowest energy that is counted, as in the 2s bands of N, O and F, is left out, so its count can be short.", "Energies are from the valence-band top, and states are counted down to −12 eV, or −17 for K 3p. A shell may have gaps between its marks, so its centre is a mean and needn't be a level. Weight in a distant band can pull a mark far out, and the centre too.", "The shares of the highest filled and the lowest empty state are means over any states that are degenerate with them. Those within 0.3 eV can differ, since a flatter band nearby can outweigh that state.", "The rest of the states lies in shells that aren't named, such as most elements' outer s, or in no orbital, as between the atoms. Most metals' empty p shells aren't projected on, so their neighbours' counts and shares take in part of that weight.", "The remaining notes are on the crystal's structure and ground state.", "In a wide-gap oxide of Ti, V, Nb, Ta, Mo or W, the gap in r²SCAN is typically 0 to 15% below the measured edge of absorption, by our tests."], "caution": "The crystal's structure or ground state is in some doubt; see the notes after the results.", "values": {"filled_shells": {"K 3p": {"electrons_per_atom": 6.0, "centre_eV": -10.68, "lower_mark_eV": -10.9, "upper_mark_eV": -10.4}, "Mo 4d": {"electrons_per_atom": 3.4, "centre_eV": -3.31, "lower_mark_eV": -4.5, "upper_mark_eV": -2.4}, "O 2p": {"electrons_per_atom": 4.8, "centre_eV": -1.6, "lower_mark_eV": -3.8, "upper_mark_eV": -0.3}, "F 2p": {"electrons_per_atom": 5.7, "centre_eV": -3.05, "lower_mark_eV": -4.5, "upper_mark_eV": -1.5}}, "shares_within_0.3_eV_of_the_valence_band_top_percent": {"O 2p": 98, "F 2p": 1, "the rest": 2}, "shares_within_0.3_eV_of_the_conduction_band_bottom_percent": {"Mo 4d": 58, "O 2p": 33, "F 2p": 1, "the rest": 8}, "shares_of_the_highest_filled_state_percent": {"O 2p": 97, "F 2p": 1, "the rest": 1}, "shares_of_the_lowest_empty_state_percent": {"Mo 4d": 59, "O 2p": 28, "F 2p": 2, "the rest": 10}}, "structure": {"cell": {"a": 17.863, "b": 10.612, "c": 8.487, "beta": 97.93}, "sites": [["K", "4e", 0, 0.0645, 0.25], ["K", "8f", 0.1128, 0.4343, 0.2739], ["K", "8f", 0.2193, 0.1213, 0.1398], ["Mo", "8f", 0.0505, 0.2483, 0.928], ["Mo", "8f", 0.1474, 0.2152, 0.591], ["O", "8f", -0.0015, 0.3176, 0.4308], ["O", "8f", 0.0605, 0.1823, 0.6883], ["O", "8f", 0.0746, 0.0996, 0.0043], ["O", "8f", 0.1373, 0.3278, 0.9456], ["O", "8f", 0.1387, 0.1659, 0.3936], ["O", "8f", 0.168, 0.3757, 0.5966], ["O", "8f", 0.2233, 0.1373, 0.7014], ["F", "4e", 0, 0.6115, 0.25]], "relaxed_in": "r²SCAN", "starting_structure": "a measured one from the Crystallography Open Database"}, "ground_state": {"method": "r²SCAN", "program": "our DFT code", "energy_above_hull_meV_per_atom": 2, "magnetic_order": "none"}, "notes_on_the_results": {"notes": ["The highest energy at which K 3p holds most of the states is −10.29 eV, and the next band begins 5.15 eV above that.", "The remaining notes are on the crystal's structure and ground state.", "The crystal's relaxation moved far from the starting structure."]}, "run_times": {"this_property": ["Our DFT code, r²SCAN single point with density of states (48 atoms, 3×3×3 k-mesh, 252-point k-mesh for the density of states): 3.1 min on 16 vCPUs (Intel Xeon)."]}}